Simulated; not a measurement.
{"formula": "ScFe6Ga6", "space_group": "Immm", "property": "plasma frequency and Fermi velocity", "method": {"name": "r²SCAN", "program": "The DFT code and BoltzTraP2 26.3.1", "known_error": "In our tests on 28 metals, its plasma frequencies missed the measured ones by 13% in the median and were mostly too high, most of all in the magnets Fe and FeSn, at 1.7 and 2.6 times the measured."}, "notes": ["BoltzTraP2 interpolated the bands from 12189 irreducible k-points. The sums over the Fermi surface are at 300 K, without spin–orbit coupling. The plasma frequency is Drude's, unscreened. All electrons are taken to have one mean free path λ, which isn't calculated. Correlations that make electrons heavier are left out.", "These are the figures of the magnetic order that is given, and can change much with that order.", "The remaining notes are on the crystal's structure and ground state.", "r²SCAN can give a metal moments that are too large, or that the real one lacks, and can choose the wrong order."], "values": {"plasma_frequency_eV": 3.11, "rms_fermi_velocity_1e5_m_per_s": 3.6, "resistivity_times_mean_free_path_1e-16_ohm_m2": 21.7, "lowest_plasma_frequency_eV": 2.49, "highest_plasma_frequency_eV": 3.97, "resistivity_times_mean_free_path_along_best_axis_1e-16_ohm_m2": 15.9, "resistivity_times_mean_free_path_along_worst_axis_1e-16_ohm_m2": 28.5, "spin_polarisation_of_current_percent": 70}, "structure": {"cell": {"a": 4.974, "b": 8.453, "c": 8.561}, "sites": [["Sc", "2a", 0, 0, 0], ["Fe", "4h", 0, 0.2571, 0.5], ["Fe", "8k", 0.25, 0.25, 0.25], ["Ga", "4g", 0, 0.3278, 0], ["Ga", "4i", 0, 0, 0.3416], ["Ga", "4j", 0.5, 0, 0.1791]], "relaxed_in": "r²SCAN", "starting_structure": "a measured one from the Crystallography Open Database"}, "ground_state": {"method": "r²SCAN", "program": "dft", "energy_above_hull_meV_per_atom": 0, "magnetic_order": "ferromagnetic"}, "notes_on_the_results": {"notes": ["The plasma frequency is 3.97 eV along b, 2.67 along a and 2.49 along c, with a root mean square of 3.11.", "The resistivity times λ is 15.9 × 10⁻¹⁶ Ω m² along b, 25.1 along a and 28.5 along c, with a harmonic mean of 21.7.", "The mean plasma frequency is 2.87 eV for the majority spin and 1.20 eV for the minority spin, which add in squares. In these sums the two spins have 0.32 and 0.08 states per eV and atom, with root-mean-square velocities of 3.71 and 3.12 × 10⁵ m/s. With one relaxation time, the current's spin polarisation is 70%, in favour of the majority spin."]}, "run_times": {"this_property": ["r²SCAN single point with band energies, 44 runs (13 atoms, 576 k-points, spin-polarised): from 32 s (bands at 72 k-points) to 1.8 min (bands at 320 k-points) on 16 vCPUs, summing to 41 min.", "BoltzTraP2, band interpolation and Boltzmann transport, 4 runs (13 atoms): from 6 s (14 bands, 72 irreducible k-points) to 16 s (15 bands, 1,408 irreducible k-points) on 4 vCPUs, summing to 37 s.", "BoltzTraP2, band interpolation and Boltzmann transport, 2 runs (13 atoms, 15 bands): 65 s (4,508 irreducible k-points) and 10 min (12,189 irreducible k-points) on 32 vCPUs.", "Together these used 17 vCPU-hours."]}}